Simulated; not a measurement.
{"formula": "Sc3BiPO", "space_group": "P2_1/m", "property": "Bader charges", "method": {"name": "r²SCAN, with Bader's analysis of the density", "program": "our DFT code", "known_error": "In our tests on over 100 crystals, our DFT code's and VASP's mean charges of an element differed by 0.01 e in the median, and by about 0.3 e at most, in perchlorates, where our DFT code's match a calculation with all the electrons."}, "notes": ["Sites are numbered by element in the order of the structure's list, and are given only where an element's atoms differ by 0.05 e or more.", "A Bader charge is not an oxidation state: in a salt it's usually smaller, and in an alloy it also counts how the atoms share the space.", "Our own script averages the atoms' charges, and gives any maximum of the density on a bond between two like atoms of a non-metal or metalloid to those atoms.", "Electrons between the atoms, as in an electride, count as an atom's unless the density has a maximum there.", "The values leave out spin–orbit coupling."], "values": {"mean_charges_e": {"Sc": 1.69, "Bi": -1.69, "P": -2.0, "O": -1.39}, "charges_of_unlike_sites_e": {"Sc1": 1.58, "Sc2": 1.84, "Sc3": 1.66}, "mean_basin_volumes_Å3": {"Sc": 12.1, "Bi": 46.4, "P": 32.6, "O": 12.6}}, "structure": {"cell": {"a": 8.22, "b": 3.83, "c": 8.329, "beta": 102.91}, "sites": [["Sc", "2e", 0.0698, 0.25, 0.3531], ["Sc", "2e", 0.3419, 0.25, 0.9819], ["Sc", "2e", 0.6293, 0.25, 0.3428], ["Bi", "2e", 0.6779, 0.25, 0.7213], ["P", "2e", 0.1527, 0.25, 0.6717], ["O", "2e", 0.5909, 0.25, 0.0886]], "relaxed_in": "r²SCAN", "starting_structure": "a calculated one from the Alexandria database"}, "ground_state": {"method": "r²SCAN", "program": "our DFT code", "energy_above_hull_meV_per_atom": 95, "magnetic_order": "none"}, "run_times": {"this_property": ["Our DFT code, r²SCAN single point with Bader charges (12 atoms, 350 k-points): 23 s on 16 vCPUs (Intel Xeon)."]}}